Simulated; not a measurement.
{"formula": "NaYPd6O8", "space_group": "Pm-3", "property": "orbital make-up of the electronic states", "method": {"name": "r²SCAN, with Löwdin's projections of the states", "program": "our DFT code", "known_error": "In our tests on 61 crystals, our DFT code and VASP agreed within 0.05 eV on a centre and 1 point on a share nine times in ten, but another choice of orbitals often changes a share by 10 to 60% of itself, and typically moves a centre by 0.1 eV, or by 0.3 for an early metal's d and 0.7 for a metal's p."}, "notes": ["Our DFT code projects the states on free atoms' orbitals, made orthogonal by Löwdin's method, and our own script averages over energy, so counts and shares are approximate.", "A shell's centre is the mean energy of the middle 80% of its filled states, over all its element's atoms, and its marks are the means around their 10% and 90% points. Its count includes its share of the bonds, so a formally empty shell has one too.", "What a shell has below the lowest energy that is counted, as in the 2s bands of N, O and F, is left out, so its count can be short.", "Energies are from the Fermi level, and states are counted down to −12 eV. A shell may have gaps between its marks, so its centre is a mean and needn't be a level. Weight in a distant band can pull a mark far out, and the centre too.", "Densities of states are of both spins, and are converged to about 5%, except beside narrow peaks and in dips. Those at the Fermi level are averaged over about 0.1 eV, so beside a steep edge they take in its tail.", "The rest of the states lies in shells that aren't named, such as most elements' outer s, or in no orbital, as between the atoms. Most metals' empty p shells aren't projected on, so their neighbours' counts and shares take in part of that weight.", "The d shell of Y is wide enough to take in part of the neighbours' states, so its weight in the filled states and at the Fermi level can be too high."], "caution": "The crystal's structure or ground state is in some doubt; see the notes after the results.", "structure": {"cell": {"a": 5.754}, "sites": [["Na", "1a", 0, 0, 0], ["Y", "1b", 0.5, 0.5, 0.5], ["Pd", "6f", 0.2489, 0, 0.5], ["O", "8i", 0.2586, 0.2586, 0.2586]], "relaxed_in": "r²SCAN", "starting_structure": "a calculated one from the Materials Project"}, "values": {"filled_shells": {"Y 4d": {"electrons_per_atom": 1.2, "centre_eV": -4.85, "lower_mark_eV": -7.2, "upper_mark_eV": -1.7}, "Pd 4d": {"electrons_per_atom": 8.6, "centre_eV": -3.1, "lower_mark_eV": -6.6, "upper_mark_eV": -1.2}, "O 2p": {"electrons_per_atom": 4.9, "centre_eV": -4.94, "lower_mark_eV": -7.1, "upper_mark_eV": -1.6}}, "states_at_the_fermi_level_per_eV_per_atom": 0.14, "mean_states_per_eV_per_atom_in_ranges_from_the_fermi_level": {"−1.5 to 0 eV": 0.55, "−0.3 to 0 eV": 0.19, "0 to 0.3 eV": 0.1, "0 to 1.5 eV": 0.25}, "shares_at_the_fermi_level_percent": {"Pd 4d": 74, "O 2p": 19, "the rest": 7}, "states_at_the_fermi_level_per_eV_per_atom_of_its_element": {"Y 4d": 0.004, "Pd 4d": 0.28, "O 2p": 0.053}}, "ground_state": {"method": "r²SCAN", "program": "our DFT code", "energy_above_hull_meV_per_atom": 0, "magnetic_order": "none"}, "notes_on_the_results": {"notes": ["Within 1.5 eV of the Fermi level the density of states, per eV and atom and averaged over about 0.1 eV, is highest (1.49) at the lower end of that range. Within 1.5 eV of the Fermi level it is lowest (0.083) at +0.20 eV.", "The remaining notes are on the crystal's structure and ground state.", "The ground state's bands, in r²SCAN, touch or overlap only slightly, and that functional can close a real gap."]}, "run_times": {"this_property": ["Our DFT code, r²SCAN single point with density of states (16 atoms, 6×6×6 k-mesh, 12×12×12 k-mesh for the density of states): 12 s on 16 vCPUs (Intel Xeon)."]}}